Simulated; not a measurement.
{"formula": "Pb2O3", "space_group": "P2_1/c", "property": "point defect", "of": {"defect": "O vacancy", "site": ["O", "4e", 0.3677, 0.1272, 0.7621]}, "method": {"name": "r²SCAN supercell at one k-point, searched from several starting structures in PBEsol, corrected for its size, and set against HSE06's band edges", "program": "VASP 6.6.1, with our DFT code for the band edges and the permittivity, and pydefect 0.10.1 for the correction", "known_error": "Seven anion vacancies' levels were 0.6 eV from measured ones on average; formation energies were 0.5 eV off for Schottky and Frenkel pairs, nearly all in halides, and a like calculation of neutral oxygen vacancies was 0.8 eV off."}, "notes": ["The remaining notes are on the crystal's structure and ground state.", "The gap in r²SCAN is typically 20 to 30% too narrow, by our tests."], "caution": "Some of these results are doubtful; see the notes after them.", "values": {"host_band_gap_eV": 2.0, "stable_charges": [0, -2], "further_charges_may_be_stable": true, "transition_levels": [{"charges": "0/-2", "above_valence_band_eV": 1.82, "below_conduction_band_eV": 0.17}], "formation_energy_with_fermi_level_at_valence_band_top_eV": {"0": 1.2, "-2": 4.85}, "formation_energy_with_fermi_level_in_mid_gap_eV": 1.2, "growth_for_these_energies": {"chemical_potentials_from_elements_at_0_K_eV": {"O": -0.26}, "in_equilibrium_with": ["the phases into which the crystal would decompose, in its place", "solid Pb₃O₄ from the Materials Project"]}}, "structure": {"cell": {"a": 7.601, "b": 5.673, "c": 7.879, "beta": 113.02}, "sites": [["Pb", "4e", 0.0871, 0.2457, 0.1165], ["Pb", "4e", 0.3876, 0.7423, 0.8499], ["O", "4e", 0.0629, 0.0697, 0.3584], ["O", "4e", 0.1907, 0.5899, 0.551], ["O", "4e", 0.3677, 0.1272, 0.7621]], "relaxed_in": "r²SCAN", "starting_structure": "a calculated one from the Materials Project"}, "ground_state": {"method": "r²SCAN", "program": "our DFT code", "energy_above_hull_meV_per_atom": 9, "magnetic_order": "none"}, "notes_on_the_results": {"notes": ["Charges from +2 to −2 were calculated, in a supercell of 60 atoms whose images lie 9.5 Å apart. There, at one mean-value k-point, away from Γ, VASP relaxed 17 defect structures with PBEsol, and then, with r²SCAN, the best at each charge that the defect held. A relaxation stops, often at its first step in the second functional, once it is predicted to gain under 4 meV more in the first or 8 meV in the second, and that gain is counted. One that runs out of steps may have up to 50 meV left. The size correction (after Kumagai and Oba) uses a static permittivity of 21 to 34 by axis. Of three sites it is on the one that is lowest at a charge of 0, by 0.42 and 0.95 eV in PBEsol. Its other charges were started only there, and on another site its levels may differ.", "Aligned by the mean electrostatic potential, HSE06's valence-band top lies 0.42 eV below r²SCAN's, and its conduction-band bottom 0.18 eV above r²SCAN's, whose gap is 1.40 eV with the supercell's settings. These values leave out spin–orbit coupling, which narrows the ground state's gap by 0.02 eV. Unless it is said below, a deep level stays put while those edges move, so its depth changes by that edge's shift.", "The level (0/−2) is where those two charges cross, but the charge −1 may be stable between them, since its hole might trap itself in so polar a crystal, and no distortion that would trap it was calculated. The charge of 0 may not be stable at all, since the state at a charge of −1 may lie lower.", "At a charge of 0, its 3 nearest Pb (at first 2.11 to 2.44 Å away) move by up to 0.2 Å outwards and 0.4 Å inwards. At a charge of +2, its 3 nearest Pb (at first 2.11 to 2.44 Å away) move about 0.2 Å outwards. At a charge of −2, its 3 nearest Pb (at first 2.11 to 2.44 Å away) move by up to 0.2 Å outwards and 0.3 Å inwards.", "By these energies the crystal can't form from O₂ at 1000 K and 1 bar (−1.10 eV for O), so, of the growths that its competing phases allow, the one that needs the least of that gas is taken, whether or not it is the best. These energies put the crystal 9 meV per atom above its competing phases of other formulas, which is within the functional's error, so it is taken as level with them, which narrows the chemical potentials' range or fixes them.", "The following capture's numbers are only for information, and aren't settled, since the energy of one of its two charges isn't. At a charge of +1 the defect can capture a hole from the valence-band top, which frees 1.00 eV. The atoms then move, by 5.8 amu^½ Å in mass-weighted distance, and give 0.80 eV to phonons, so the emission peaks at 0.20 eV. Of that relaxation, 0.18 eV is the correction for the cell's size, mostly for the ions' polarisation beyond it. The motion and its forces are only those within the cell. By the forces that set off that motion, the phonons' mean energy is 30 meV, and so the Huang–Rhys factor is 27. That makes the band 0.36 eV wide at half its height in the cold, and 0.50 eV at 300 K. The two states' parabolas cross 0.01 eV up, which is the classical barrier to capture without light. Any error in HSE06's gap passes into these energies. This capture is at the level (+2/+1), 1.00 eV above the valence-band top and 1.00 eV below the conduction-band bottom. That isn't among the levels above, since the state at a charge of +1 misses being stable by 0.17 eV where it comes nearest. In that state, with one unpaired electron and 80% of the atoms' spin on one Pb and four O, its 3 nearest Pb (at first 2.11 to 2.44 Å away) move by up to 0.2 Å outwards and 0.1 Å inwards.", "These further numbers aren't settled. With a calculated band mass of 2.2 free-electron masses, a hydrogen-like model would bind the hole at a charge of −1 by roughly 0.18 eV.", "At a charge of +2, but for the move of the valence-band top to HSE06's, holes are bound hardly more deeply than in the perfect crystal, if at all, and may lie on the host. So that charge isn't counted. A separate search, for the crystal's doping limits, found this defect lower, with a formation energy at the valence-band top of 8.40 eV at a charge of −4, though perhaps on another site. So a stable charge or a level may be missing or wrong here. Whether a charge more positive than 0 is stable isn't known, since that turns on an energy that this method can't give.", "These numbers aren't settled, and are only for information. With the Fermi level at the valence-band top, the formation energy came out at −0.44 eV at a charge of +2 and 0.55 eV at +1. Counted from the valence-band top, the runs put the level (+2/0) at 0.82 eV.", "The level (0/−2) lies inside r²SCAN's own conduction band, and would leave the gap if it moved with that edge to HSE06's.", "The remaining notes are on the crystal's structure and ground state.", "Learned potentials relaxed some other structures of this formula and put them higher, and DFT didn't calculate them, so one may still be lower."]}, "run_times": {"this_property": ["Our DFT code, r²SCAN single point (20 atoms, 36 k-points): 13 s on 4 vCPUs (AMD EPYC).", "Our DFT code, HSE06 single point with band energies (20 atoms, 75 k-points, bands at 2 k-points): 4.9 min on 16 vCPUs (AMD EPYC).", "Our DFT code, r²SCAN single point with band energies (20 atoms, 75 k-points, bands at 4 k-points): 28 s on 4 vCPUs (AMD EPYC).", "Our DFT code, r²SCAN DFPT Γ-point phonons, permittivity and Born charges with their ground state (20 atoms, 60 k-points, further k-points of its own for the field's response): 88 s on 16 vCPUs (AMD EPYC).", "pydefect, finite-size charge corrections, 17 runs: 2 to 3 s each on 4 vCPUs, summing to 37 s.", "Its runs, timed or not, include those on the perfect crystal, and any on an element, but not those behind its hull of competing phases."]}}